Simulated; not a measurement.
{"formula": "SrCu", "space_group": "P6_3/mmc", "property": "relaxed structure and formation energy", "method": {"name": "r²SCAN+rVV10", "program": "dft", "known_error": "On layered crystals in our tests, it missed measured formation enthalpies by 0.08 eV per atom and volumes by 1.9% on average."}, "notes": ["A learned potential took the relaxation's first steps, and DFT finished it. No distortion of lower symmetry was looked for, except any that an order of spins or orbitals brings, so the crystal may be unstable against one.", "The hull is built from a list of measured and predicted phases of these elements, in the same method. Most of those were relaxed by a learned potential and then loosely by DFT, which in a few left the potential's cell as it was.", "In our tests the cohesive energies of 22 transition metals missed by 0.4 eV per atom on average, and a compound carries its elements' errors in proportion.", "The states at the Fermi level are averaged over about 0.1 eV.", "A label such as Cu1 counts that element's sites, in the structure's order."], "caution": "Some of these results are doubtful; see the notes after them.", "values": {"formation_energy_eV_per_atom": -0.051, "energy_above_hull_meV_per_atom": 0, "cohesive_energy_eV_per_atom": 3.09, "band_gap_eV": 0.0, "states_at_fermi_level_per_eV_per_atom": 0.5, "unenhanced_sommerfeld_coefficient_mJ_per_K2_per_mol_of_atoms": 1.18, "density_g_per_cm3": 4.1, "volume_Å3_per_atom": 30.61, "magnetic_order": "none", "dimensions_of_bonding": 2, "is_polar": false, "nearest_neighbours_Å": {"Cu–Cu": 2.47, "Sr–Cu": 3.17}, "neighbours": {"Sr": "6 Cu at 3.17 Å", "Cu1": "3 Cu at 2.47 Å and 6 Sr at 3.17 Å", "Cu2": "3 Cu at 2.47 Å and 6 Sr at 3.17 Å"}, "shortest_distances_of_other_pairs_Å": {"Sr–Sr": 3.98}, "lowest_mixture_of_other_formulas": [{"formula": "Sr2Cu", "space_group": "Pnma", "share_of_atoms": 0.6, "formation_energy_eV_per_atom": -0.018, "structure_is_by_analogy": true}, {"formula": "SrCu3", "space_group": "R-3m", "share_of_atoms": 0.4, "formation_energy_eV_per_atom": -0.037, "structure_is_from": "OQMD"}], "energy_above_that_mixture_meV_per_atom": -25}, "structure": {"cell": {"a": 4.274, "c": 15.474}, "sites": [["Sr", "4f", "1/3", "2/3", 0.6214], ["Cu", "2b", 0, 0, 0.25], ["Cu", "2c", "1/3", "2/3", 0.25]], "relaxed_in": "r²SCAN+rVV10", "before_relaxation": {"source": "a calculated one from the Materials Project", "space_group": "P6_3/mmc", "cell": {"a": 4.279, "c": 15.758}, "sites": [["Sr", "4f", "1/3", "2/3", 0.6216], ["Cu", "2b", 0, 0, 0.25], ["Cu", "2c", "1/3", "2/3", 0.25]]}}, "notes_on_the_results": {"notes": ["The strongest bonds, judged by their lengths, form layers, and the shortest contact between those is Sr–Sr at 4.50 Å.", "The formation energy is relative to fcc Sr (ferromagnetic in r²SCAN+rVV10, unlike the real metal; the moments lower it by about 8 meV per atom) and fcc Cu.", "Only estimates put some other structures of this formula higher, so one may still be lower. They rest on stored DFT results in the DFT code's r²SCAN, shifted by a fit to the scale of the DFT code's r²SCAN+rVV10. Only the shift depends on structures that a learned potential relaxed. The nearest are in space groups P2_1/m and Pnma, and are estimated to lie about 55 and 55 meV per atom higher.", "The relaxed crystal is itself among the listed phases, one from the Materials Project, and the Materials Project or the COD lists a sample in its space group.", "No lower state came from starting with parallel spins.", "The Sr–Sr contact of 4.50 Å isn't counted as a bond, but is at most 5% longer than the bonds in Sr metal, so the crystal's bonding may well be three-dimensional after all."]}, "run_times": {"relaxation_and_ground_state": ["r²SCAN+rVV10 single point, 4 runs (8 atoms): from 7 s (192 k-points, light settings) to 73 s (54 k-points, spin-polarised) on 4 vCPUs (AMD EPYC), summing to 2.0 min.", "r²SCAN+rVV10 relaxation, 2 runs (8 atoms): 39 s (243 k-points, 9 steps) and 81 s (576 k-points, 6 steps) on 16 vCPUs (AMD EPYC).", "r²SCAN+rVV10 single point with band energies (8 atoms, 243 k-points, bands at 101 k-points): 8 s on 16 vCPUs (AMD EPYC).", "Together these used 42 vCPU-minutes."]}}